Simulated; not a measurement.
{"formula": "C28H28P6", "space_group": "P-1", "property": "refractive index and optical absorption", "method": {"name": "r²SCAN+rVV10 by independent particles, moved to HSE06's gap, without excitons, local fields, phonons or spin–orbit coupling", "program": "dft", "known_error": "In our tests on three crystals of molecules or rare-gas atoms the refractive index was 6 to 9% too high, partly because their relaxed cells are denser than the measured ones."}, "notes": ["Local fields, which are strong in a molecule or a molecular ion, would lower the index most along its bonds, and can halve the birefringence.", "The onsets rest on HSE06's gap, which is too narrow in such crystals, and leave out excitons, which lower a real edge and so take back much of that error, or reverse it. In our two tests, that gap lay 0.3 and 0.4 eV above the measured edge of absorption.", "Coordinates of k are in the reciprocal axes of the conventional cell.", "The remaining notes are on the crystal's structure and ground state.", "In a crystal of molecules, the gap in r²SCAN+rVV10 was typically 35 to 45% narrower than by G₀W₀ in our tests."], "structure": {"cell": {"a": 7.84, "b": 9.343, "c": 9.648, "alpha": 97.13, "beta": 102.44, "gamma": 105.36}, "sites": [["C", "2i", 0.0101, 0.2458, 0.3705], ["C", "2i", 0.0393, 0.7209, 0.2499], ["C", "2i", 0.0526, 0.432, 0.8097], ["C", "2i", 0.0639, 0.1785, 0.7402], ["C", "2i", 0.0545, 0.8495, 0.926], ["C", "2i", 0.1239, 0.1989, 0.1612], ["C", "2i", 0.1553, 0.2459, 0.3095], ["C", "2i", 0.1697, 0.8012, 0.7166], ["C", "2i", 0.2001, 0.8496, 0.8654], ["C", "2i", 0.2428, 0.4825, 0.8559], ["C", "2i", 0.2539, 0.2297, 0.7869], ["C", "2i", 0.2926, 0.622, 0.5152], ["C", "2i", 0.3441, 0.3819, 0.8443], ["C", "2i", 0.3597, 0.6427, 0.3801], ["H", "2i", 0.0041, 0.9406, 0.3051], ["H", "2i", 0.0227, 0.487, 0.179], ["H", "2i", 0.0374, 0.2805, 0.4867], ["H", "2i", 0.0807, 0.8877, 0.0411], ["H", "2i", 0.1433, 0.5785, 0.4868], ["H", "2i", 0.2378, 0.198, 0.1145], ["H", "2i", 0.294, 0.2807, 0.3781], ["H", "2i", 0.3116, 0.6015, 0.9007], ["H", "2i", 0.3122, 0.5364, 0.3012], ["H", "2i", 0.3316, 0.1503, 0.7777], ["H", "2i", 0.3389, 0.8867, 0.9346], ["H", "2i", 0.3453, 0.5397, 0.5686], ["H", "2i", 0.4923, 0.4219, 0.8799], ["H", "2i", 0.5095, 0.6787, 0.4047], ["P", "2i", 0.2897, 0.7913, 0.2923], ["P", "2i", 0.35, 0.9591, 0.4926], ["P", "2i", 0.3719, 0.8035, 0.6494]], "relaxed_in": "r²SCAN+rVV10", "starting_structure": "a measured one from the Crystallography Open Database"}, "values": {"refractive_index_at_long_wavelengths": 1.92, "electronic_permittivity": 3.69, "refractive_index_at_589_nm": 1.99, "refractive_index_at_589_nm_by_polarisation": {"at 24° from b": 1.87, "at 30° from c": 1.99, "nearly perpendicular to the bc plane": 2.1}, "birefringence_at_long_wavelengths": 0.194, "birefringence_at_589_nm": 0.224, "abbe_number": 19, "onset_of_direct_absorption_at_1_per_μm_eV": 3.93, "onset_above_band_gap_eV": 0.06, "onset_of_direct_absorption_at_10_per_μm_eV": 4.16, "direct_absorption_at_589_nm_per_μm": 0, "efficiency_of_an_ideal_solar_cell_0.5_μm_thick_by_direct_absorption_percent": 0.1}, "ground_state": {"method": "r²SCAN+rVV10", "program": "dft", "energy_above_hull_meV_per_atom": 142, "magnetic_order": "none"}, "notes_on_the_results": {"notes": ["Every transition is moved up by 0.74 eV, which makes the least direct gap 3.90 eV, as in HSE06. The band gap in HSE06 is 3.88 eV, and without phonons nothing is absorbed between the two.", "The transition across r²SCAN+rVV10's least direct gap, at the zone-boundary point k = (0.5, 0, −0.5), is weak: its Kane energy 2|p|²/m is 0.19 eV, as a mean over polarisations. The first transition at that point whose mean Kane energy is 1 eV or more lies 1.24 eV higher.", "Some polarisation reaches 1 per μm at 3.90 eV, and at 4.20 eV all of them do, a spread of 0.29 eV. The first polarisation lies at 23° from c and the last at 38° from b, 86° apart.", "Up to 11 eV, the mean ε₂, smoothed by 0.1 eV, has peaks of 5.2 at 6.1 eV and 3.0 at 8.4 eV."]}, "run_times": {"this_property": ["HSE06 single point with band energies (62 atoms, 12 k-points, bands at 6 k-points): 17 s on 32 vCPUs (AMD EPYC).", "r²SCAN+rVV10 single point with independent-particle optics (62 atoms, 36 k-points, 240 bands, k·p interpolation between the k-points): 54 s on 16 vCPUs (AMD EPYC).", "r²SCAN+rVV10 single point with independent-particle optics (62 atoms, 36 k-points, 1 k-point for the optics, 88 empty bands): 43 s on 16 vCPUs (Intel Xeon).", "Together these used 35 vCPU-minutes."]}}